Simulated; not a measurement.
{"formula": "FrTlNiF6", "space_group": "Imma", "property": "band gap", "method": {"name": "HSE06, without phonons or spin–orbit coupling, but for the values that name the coupling", "program": "dft", "known_error": "In our tests on 44 magnetic insulators of 3d metals, HSE06 missed the measured gap, mostly an edge of absorption, by 0.7 eV on average, and was usually too wide."}, "notes": ["HSE06's band edges were sought on its k-mesh, at points where the ground state's bands lie at or near their edges, and where its own levels pointed to a narrower gap. So a place that symmetry doesn't fix is usually taken from those bands, and is only rough.", "Excitations within a partly filled d shell can absorb light far below this gap.", "That is with the moments along c, and is only an estimate, since a magnet's band edges may be other states in the two methods.", "Coordinates of k are in the reciprocal axes of the conventional cell.", "The remaining notes are on the crystal's structure and ground state.", "Nearly all the compounds of Fr from which the hull is built are copies of like elements' compounds, so a missing competing phase is likelier than usual.", "r²SCAN+U can choose the wrong magnetic order, or give one to a crystal that really has none."], "values": {"band_gap_eV": 3.09, "gap_type": "indirect, but nearly direct", "valence_top_at": "near k = (0, 0.67, 0)", "conduction_bottom_at": "Γ", "least_direct_gap_eV": 3.11, "least_direct_gap_at": "Γ", "band_gap_with_spin_orbit_eV": 3.06, "sizes_of_the_largest_moments_within_atomic_spheres_μB": {"Ni": 1.74}}, "structure": {"cell": {"a": 7.567, "b": 7.941, "c": 10.666}, "sites": [["Fr", "4e", 0, 0.25, 0.5922], ["Tl", "4a", 0, 0, 0], ["Ni", "4c", 0.25, 0.25, 0.25], ["F", "4e", 0, 0.25, 0.2959], ["F", "4e", 0, 0.25, 0.9056], ["F", "16j", 0.2164, 0.0685, 0.1197]], "relaxed_in": "r²SCAN+U (U = 2.4 eV on Ni)", "starting_structure": "a guess, made by putting other elements into another crystal's structure, with its cell estimated from like compounds, by learned potentials and a fit to DFT's volumes"}, "ground_state": {"method": "r²SCAN+U", "program": "dft", "energy_above_hull_meV_per_atom": 0, "band_gap_eV": 2.18, "band_gap_with_spin_orbit_eV": 2.15, "magnetic_order": "antiferromagnetic"}, "notes_on_the_results": {"notes": ["The gap with spin–orbit coupling is HSE06's, less the 0.03 eV that the coupling takes from the gap in r²SCAN+U on this structure."]}, "run_times": {"this_property": ["HSE06 single point with band energies (18 atoms, 3×3×3 k-mesh, bands at 5 k-points, spin-polarised): 37 s on 32 vCPUs (Intel Xeon)."]}}